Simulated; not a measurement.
{"material": "HfO2 with Ca on 3.12% of the cation sites and compensating vacancies on 1.56% of the O sites, as a (111) film at +3% biaxial strain", "series": ["Fluorite oxides with 1 Ca on cation sites and 1 anion vacancy, in a cell of 32 formula units, as a (111) film at +3% strain: the host changes", "HfO2 with 1 X on cation sites and 1 anion vacancy, in a cell of 32 formula units, as a (111) film at +3% strain: the element X changes", "HfO2 with 1 Ca on cation sites and 1 anion vacancy, in a cell of 32 formula units, as a (111) film: the strain changes"], "method": "Plane-wave PAW DFT in our DFT code, with static nuclei, in a neutral periodic cell of 32 formula units, Hf31CaO63. Structures were searched with the learned potential PET-MAD, which also proposed the steps, and relaxed on r²SCAN+rVV10's forces at the k-point (¼, ¼, ¼). Values in r²SCAN, PBEsol and LDA are each relaxed again in that functional, on its own lattice, and HSE06's are single points on the r²SCAN+rVV10 structures. Energies, gaps and charges are taken on four k-points that include Γ, after a search for lower electronic states, which also tries spin in the main method, and in the others if the gap is narrow. A gap is between the last filled and the first empty level there, a defect's included. The smooth cutoff is centred at 570 eV, or 510 eV in HSE06. The film is a bulk cell with no surfaces, whose plane is held at this strain from the same composition's stress-free polar phase (positive is tensile). It can stretch and shear out of that plane. The polar phase's long axis is a, its polar and spacer layers alternate along b, and its polar axis is c. Space groups are those of the pure oxides. The starting state was tested for a plateau by relaxing its atoms further, towards 0.001 eV/Å, and then its cell if they moved, and any fall of over 0.5 meV per formula unit was kept. The reversed states and any minimum on a route weren't tested so. The cations are in one fixed quasi-random arrangement. Coordinations are Hoppe's effective ones, with their weighted bond lengths. The dopants' and vacancies' sites aren't searched again in the reversed state, so it can differ in energy. Uniform reversal is a climbing elastic band on which the rows of anions along c are held in step, as is the ions' net shift along a and b. The atoms are otherwise free. A barrier is its top over the starting state. That top wasn't tested for a second unstable direction, so a lower way may lie beside it. The polarisation is half the charge that a reversal moves along c, by Berry phases. Those phases, and the images' and the reversed state's energies, are at (¼, ¼, ¼). The steepest slope is the field along c at which the band's own path would run downhill throughout. Nothing is relaxed in a field, so it only estimates the intrinsic coercive field. Real films switch by nuclei and moving walls, at lower fields. The free path holds no atoms, and its barrier depends on the cell's size. It was searched with PET-MAD, on which its way between the saddles rests. The other methods have only the saddle that is highest in the main one.", "known_errors": ["The checks against measurements give mean differences, for r²SCAN+rVV10 unless another method is named. Our marks were set beforehand. A value's is in brackets, and changes between compositions or stresses have to be within 50% of their size, with 80% going the right way.", "The polarisation by the tetragonal route, against spontaneous ones inferred from Y-doped HfO2 films: 12% off on 3 values (mark 20%). This met our marks.", "That polarisation, against √3 times the remanent one of (111) HfO2 films with Ce, Y or Zr: 2.1 times as large on 5 values (mark 20%); the changes are 46% off; 2 of 2 go the right way. This missed our marks. A remanent value counts only the part of a film that is polar and switches.", "The steepest slope of a uniform reversal's energy against its polarisation, on the route where it's least, against the coercive fields along c of (111) HfO2 films with Ce, Y or Zr: 7.7 times as large on 5 values (mark 50%). This missed our marks. Films switch by nuclei and moving walls.", "Barriers have no measured values. Other dopants weren't checked, nor the effects of vacancies or strain.", "VASP's r²SCAN+rVV10 differs by 4% on 22 barriers (of 74 meV per formula unit on average).", "In undoped crystals, on 24 barriers (of 106 meV per formula unit on average), the differences from the RPA are 5% for r²SCAN+rVV10, 7% for r²SCAN, 5% for PBEsol, 9% for LDA and 12% for HSE06.", "The free path is searched twice, the second time harder, and the lower sound one is kept. ", "Our DFT code warns that the Berry phases' mesh is coarse, but 2×2×4 k-points changed 15 polarisations by 0.3% at most.", "Another quasi-random arrangement of the dopants changed 48 uniform barriers by 11% on average, and 37 meV per formula unit at most."], "doubts": ["Some of these results are doubtful; see the notes after them."], "starting_state": {"r²SCAN+rVV10": {"a_b_c_A": [5.303, 5.086, 5.108], "angles_deg": [92.2, 92.2, 91.9], "volume_per_cation_site_A3": 34.37, "by_element": {"Ca": {"coordination": 5.9, "bond_A": 2.321, "bader_charge_e": 1.58}, "Hf": {"coordination": 6.5, "bond_A": 2.137, "bader_charge_e": 2.73}, "O": {"coordination": 3.3, "bond_A": 2.141, "bader_charge_e": -1.37}}, "mean_anion_shifts_from_fluorite_A": {"tetragonal_along_a": 0.358, "polar_along_c": 0.237, "antipolar_along_c": 0.245}, "mean_stress_in_the_plane_GPa": 8.9}, "gap_eV": {"r²SCAN+rVV10": 4.15, "HSE06": 5.29}}, "uniform_reversal": {"by the tetragonal structure": {"motion": "The threefold oxygens go back through their fluorite sites, and the same layers end polar.", "barrier_meV_per_formula_unit": {"r²SCAN+rVV10": 32.9, "PBEsol": 29.6, "LDA": 30.2, "HSE06": 33.4}, "polarisation_uC_per_cm2": {"r²SCAN+rVV10": 39.4, "PBEsol": 39.9, "LDA": 43.0}, "steepest_slope_as_a_field_there_and_back_MV_per_cm": {"r²SCAN+rVV10": [8.5, 11.4], "PBEsol": [7.8, 12.1], "LDA": [8.0, 9.9]}, "reversed_state's_energy_meV_per_formula_unit": {"r²SCAN+rVV10": 6.6, "PBEsol": 5.1, "LDA": 6.2}, "r²SCAN+rVV10": {"tetragonal_minimum": "none, so the band may pass by other structures", "polarisation_normal_to_the_film_uC_per_cm2": 22.1, "anions'_mean_travel_against_the_cations_A": 0.445, "effective_charge_of_an_anion_over_that_travel_e": -1.93, "images": {"charge_switched_uC_per_cm2": [0.0, 5.8, 12.4, 19.7, 26.8, 33.0, 37.9, 40.1, 47.6, 56.2, 64.5, 72.0, 78.8], "energy_meV_per_formula_unit": [0.0, 4.7, 15.8, 27.8, 32.7, 29.1, 20.4, 15.2, 17.9, 18.1, 16.4, 10.2, 6.6], "largest_force_left_eV_per_A": 0.06}}, "top": {"r²SCAN+rVV10": {"a_b_c_A": [5.253, 5.11, 5.09], "angles_deg": [92.1, 93.0, 92.3], "volume_per_cation_site_A3": 34.06, "by_element": {"Ca": {"coordination": 6.4, "bond_A": 2.34, "bader_charge_e": 1.59}, "Hf": {"coordination": 6.1, "bond_A": 2.121, "bader_charge_e": 2.73}, "O": {"coordination": 3.1, "bond_A": 2.126, "bader_charge_e": -1.37}}, "mean_anion_shifts_from_fluorite_A": {"tetragonal_along_a": 0.314, "polar_along_c": 0.08, "antipolar_along_c": 0.088}, "mean_stress_in_the_plane_GPa": 5.1}, "gap_eV": {"r²SCAN+rVV10": 4.48, "HSE06": 5.65}}}, "with the layers changing roles": {"motion": "The spacer layers turn polar as the polar ones turn into spacers. Halfway is the Pbcn structure, or the tetragonal one where the antipolar shift vanishes.", "barrier_meV_per_formula_unit": {"r²SCAN+rVV10": 50.3, "r²SCAN": 29.3, "PBEsol": 49.5, "LDA": 84.9, "HSE06": 23.6}, "HSE06_along_the_band": {"about": "The r²SCAN+rVV10 top is image 8, where the start is 0. HSE06 was run on each inner image whose r²SCAN+rVV10 energy over the start is positive and exceeds 80% of HSE06's at that top, and its highest counts as its top. Its own path wasn't relaxed.", "energy_by_image_meV_per_formula_unit": {"2": 11.3, "3": 17.6, "4": 12.2, "5": 6.3, "6": -0.2, "7": 8.9, "8": 19.7, "9": 23.6, "10": 18.5}}, "another_way": "In r²SCAN+rVV10 this band keeps an antipolar shift halfway, as the Pbcn structure does. A second band to the same state, begun by the tetragonal structure, has a barrier of 34.3 meV per formula unit. So this route's other values aren't for the lowest way to that state.", "polarisation_uC_per_cm2": {"r²SCAN+rVV10": 41.6, "r²SCAN": 38.6, "PBEsol": 42.0, "LDA": 45.1}, "steepest_slope_as_a_field_there_and_back_MV_per_cm": {"r²SCAN+rVV10": [11.4, 10.6], "r²SCAN": [8.2, 7.0], "PBEsol": [11.1, 10.6], "LDA": [16.2, 15.3]}, "reversed_state's_energy_meV_per_formula_unit": {"r²SCAN+rVV10": 7.5, "r²SCAN": 7.0, "PBEsol": 7.9, "LDA": 9.7}, "antipolar_shift_near_halfway_A": {"r²SCAN+rVV10": 0.36, "r²SCAN": 0.36, "PBEsol": 0.35, "LDA": 0.32}, "r²SCAN+rVV10": {"polarisation_normal_to_the_film_uC_per_cm2": 23.4, "anions'_mean_travel_against_the_cations_A": 0.469, "effective_charge_of_an_anion_over_that_travel_e": -1.93, "images": {"charge_switched_uC_per_cm2": [0.0, 7.0, 14.5, 22.9, 32.4, 37.0, 42.2, 47.9, 54.0, 61.0, 68.6, 76.1, 83.2], "energy_meV_per_formula_unit": [0.0, 7.2, 24.2, 40.7, 46.9, 46.0, 44.7, 47.4, 50.2, 45.4, 31.6, 15.2, 7.5], "largest_force_left_eV_per_A": 0.03}}, "top": {"r²SCAN+rVV10": {"a_b_c_A": [5.473, 5.049, 5.162], "angles_deg": [92.0, 89.7, 90.4], "volume_per_cation_site_A3": 35.63, "by_element": {"Ca": {"coordination": 5.5, "bond_A": 2.303, "bader_charge_e": 1.59}, "Hf": {"coordination": 5.8, "bond_A": 2.092, "bader_charge_e": 2.73}, "O": {"coordination": 2.9, "bond_A": 2.097, "bader_charge_e": -1.37}}, "mean_anion_shifts_from_fluorite_A": {"tetragonal_along_a": 0.466, "polar_along_c": -0.075, "antipolar_along_c": 0.305}, "mean_stress_in_the_plane_GPa": 4.3}, "gap_eV": {"r²SCAN+rVV10": 4.28, "HSE06": 5.44}}}, "across the cation planes": {"motion": "The threefold oxygens go on through a plane of cations, by the Pbcm structure. That moves charge the opposite way to the other two routes.", "barrier_meV_per_formula_unit": {"r²SCAN+rVV10": 173.9, "LDA": 172.3, "HSE06": 196.5}, "polarisation_uC_per_cm2": {"r²SCAN+rVV10": 74.9, "LDA": 72.6}, "steepest_slope_as_a_field_there_and_back_MV_per_cm": {"r²SCAN+rVV10": [19.0, 17.7], "LDA": [20.4, 19.8]}, "reversed_state's_energy_meV_per_formula_unit": {"r²SCAN+rVV10": -3.4, "LDA": -2.0}, "r²SCAN+rVV10": {"polarisation_normal_to_the_film_uC_per_cm2": 42.1, "anions'_mean_travel_against_the_cations_A": 0.804, "effective_charge_of_an_anion_over_that_travel_e": -2.03, "images": {"charge_switched_uC_per_cm2": [0.0, 9.0, 20.3, 50.9, 69.4, 93.0, 114.8, 130.6, 141.6, 149.7], "energy_meV_per_formula_unit": [0.0, 14.0, 58.0, 112.4, 157.6, 173.4, 149.2, 94.4, 40.1, 3.4, -3.4], "largest_force_left_eV_per_A": 0.04}}, "top": {"r²SCAN+rVV10": {"a_b_c_A": [5.33, 5.028, 5.075], "angles_deg": [93.3, 92.2, 92.3], "volume_per_cation_site_A3": 33.89, "by_element": {"Ca": {"coordination": 6.1, "bond_A": 2.351, "bader_charge_e": 1.59}, "Hf": {"coordination": 6.1, "bond_A": 2.128, "bader_charge_e": 2.71}, "O": {"coordination": 3.1, "bond_A": 2.122, "bader_charge_e": -1.36}}, "mean_anion_shifts_from_fluorite_A": {"tetragonal_along_a": 0.339, "polar_along_c": 0.605, "antipolar_along_c": 0.603}, "mean_stress_in_the_plane_GPa": 9.5}, "gap_eV": {"r²SCAN+rVV10": 4.03, "HSE06": 5.11}}}}, "easiest_uniform_route": {"r²SCAN+rVV10": "by the tetragonal structure or with the layers changing roles (within 2 meV)", "note": "r²SCAN+rVV10 counts the second band with the layers changing roles. The other methods have only the first bands."}, "lowest_free_path_found": {"search": "PET-MAD relaxed 14 paths, towards 3 reversed states. The one that was kept, by its r²SCAN+rVV10 top, began as the route by the tetragonal structure, taken as a moving front. It has 2 high summits in PET-MAD, of which r²SCAN+rVV10 refined 1. No path began from the second, lower band with the layers changing roles, which might have led to a lower one.", "barrier_meV_per_formula_unit": {"r²SCAN+rVV10": 18.5, "r²SCAN": 16.6, "PBEsol": 15.7, "LDA": 15.7, "HSE06": 21.2}, "r²SCAN+rVV10": {"barrier_eV_per_cell": 0.59, "barrier_over_the_lowest_uniform_one": 0.56, "rows_of_oxygen_at_the_top": {"under a fifth of the way": 3, "on their way": 5, "over four fifths of the way": 0}}, "top": {"r²SCAN+rVV10": {"a_b_c_A": [5.263, 5.088, 5.09], "angles_deg": [92.4, 92.8, 92.4], "volume_per_cation_site_A3": 33.98, "by_element": {"Ca": {"coordination": 6.5, "bond_A": 2.336, "bader_charge_e": 1.58}, "Hf": {"coordination": 6.2, "bond_A": 2.122, "bader_charge_e": 2.73}, "O": {"coordination": 3.2, "bond_A": 2.127, "bader_charge_e": -1.37}}, "mean_anion_shifts_from_fluorite_A": {"tetragonal_along_a": 0.325, "polar_along_c": 0.131, "antipolar_along_c": 0.109}, "mean_stress_in_the_plane_GPa": 4.3}, "gap_eV": {"r²SCAN+rVV10": 4.52, "HSE06": 5.67}}}, "changes": {"from": "HfO2 with Ca on 3.12% of the cation sites and compensating vacancies on 1.56% of the O sites, as a (111) film at 0% biaxial strain", "the barrier to uniform reversal by the tetragonal structure, in meV per formula unit": {"r²SCAN+rVV10": -33.9, "PBEsol": -32.5, "LDA": -31.0, "HSE06": -29.2, "methods_agree_on_the_sign": "yes among these, but there is no value in r²SCAN"}, "the barrier to uniform reversal with the layers changing roles, in meV per formula unit": {"r²SCAN+rVV10": -41.4, "r²SCAN": -39.9, "HSE06": -37.8, "methods_agree_on_the_sign": "yes among these, but there is no value in LDA", "note": "The other case's record lists a doubt on this."}, "the barrier to uniform reversal across the cation planes, in meV per formula unit": {"r²SCAN+rVV10": 7.6, "LDA": 8.6, "HSE06": 3.5, "methods_agree_on_the_sign": "yes among these, but there is no value in r²SCAN and PBEsol"}, "the barrier on the lowest free path found, in meV per formula unit": {"methods_agree_on_the_sign": "yes", "note": "The two paths lead to different reversed states, by different routes, which the methods can rank differently."}, "the polarisation that reverses by the tetragonal structure, in μC/cm²": {"r²SCAN+rVV10": -10.0, "PBEsol": -10.0, "LDA": -9.1, "methods_agree_on_the_sign": "yes among these, but there is no value in r²SCAN"}, "the polarisation that reverses across the cation planes, in μC/cm²": {"r²SCAN+rVV10": 8.3, "LDA": 6.5, "methods_agree_on_the_sign": "yes among these, but there is no value in r²SCAN and PBEsol"}}, "r²SCAN+rVV10_structure_at_the_top_by_the_tetragonal_structure": {"cell_A": [[10.503, -0.131, -0.255], [-0.282, 10.212, -0.255], [-0.282, -0.131, 10.175]], "fractional_positions": {"Ca": "0.9986 0.0032 0.0167", "Hf": "0.0129 0.0130 0.5067; 0.9998 0.2491 0.2592; 0.9889 0.2588 0.7728; 0.0056 0.5084 0.0264; 0.0117 0.5053 0.4999; 0.9998 0.7580 0.2669; 0.0057 0.7351 0.7533; 0.2460 0.9954 0.2521; 0.2245 0.9937 0.7607; 0.2559 0.2283 0.0005; 0.2591 0.2463 0.5063; 0.2514 0.4938 0.2563; 0.2290 0.4904 0.7628; 0.2600 0.7354 0.0037; 0.2594 0.7513 0.5067; 0.5056 0.0041 0.0072; 0.5017 0.0154 0.5131; 0.4921 0.2504 0.2660; 0.5033 0.2621 0.7622; 0.5048 0.5008 0.0089; 0.5029 0.5145 0.5154; 0.4968 0.7512 0.2682; 0.5058 0.7546 0.7593; 0.7405 0.9973 0.2545; 0.7415 0.0096 0.7510; 0.7493 0.2444 0.0136; 0.7627 0.2383 0.5012; 0.7381 0.4901 0.2645; 0.7494 0.5026 0.7619; 0.7438 0.7427 0.0205; 0.7623 0.7433 0.5071", "O": "0.1531 0.1354 0.1419; 0.1048 0.1396 0.3860; 0.1594 0.1250 0.6273; 0.1063 0.1268 0.8733; 0.0880 0.3884 0.1547; 0.1615 0.3928 0.4030; 0.0783 0.3844 0.6467; 0.1525 0.3688 0.8966; 0.1602 0.6243 0.1332; 0.1057 0.6386 0.3863; 0.1507 0.6350 0.6394; 0.0995 0.6133 0.8838; 0.0987 0.8793 0.1632; 0.1641 0.8961 0.4100; 0.0786 0.8846 0.6489; 0.1460 0.8599 0.8922; 0.4002 0.1127 0.1347; 0.3559 0.1239 0.3830; 0.4067 0.1416 0.6266; 0.3527 0.0949 0.8892; 0.3378 0.3560 0.1516; 0.4073 0.3714 0.3995; 0.3377 0.3777 0.6512; 0.4066 0.3474 0.9068; 0.4060 0.6131 0.1392; 0.3557 0.6248 0.3855; 0.4022 0.6366 0.6302; 0.3513 0.5995 0.8903; 0.3439 0.8597 0.1486; 0.4088 0.8688 0.3993; 0.3383 0.8794 0.6505; 0.4168 0.8458 0.9060; 0.6461 0.1232 0.1325; 0.6044 0.1228 0.3809; 0.6512 0.1404 0.6320; 0.5986 0.1313 0.8831; 0.5878 0.3748 0.1471; 0.6559 0.3732 0.3991; 0.5850 0.4057 0.6592; 0.6568 0.3869 0.9000; 0.6521 0.6189 0.1394; 0.6051 0.6256 0.3878; 0.6545 0.6421 0.6400; 0.6008 0.6317 0.8894; 0.5927 0.8739 0.1468; 0.6623 0.8773 0.4008; 0.5838 0.9013 0.6580; 0.6821 0.8940 0.9058; 0.8848 0.1391 0.1367; 0.8590 0.1085 0.3855; 0.9024 0.1176 0.6338; 0.8486 0.1388 0.8782; 0.8420 0.3836 0.1430; 0.9066 0.3585 0.4000; 0.8268 0.3559 0.6567; 0.9015 0.3959 0.8906; 0.9027 0.6350 0.1306; 0.8557 0.6118 0.3877; 0.9011 0.6049 0.6339; 0.8550 0.6696 0.8782; 0.8455 0.8753 0.1438; 0.9103 0.8589 0.4076; 0.8380 0.8571 0.6724"}}, "notes_on_the_results": {"doubts": ["In r²SCAN, the reversed state of the route by the tetragonal structure distorted past our own limits for counting it as that phase, or changed its variant. It ended 0.35 Å rms from the pure polar phase, with 4 atoms over 0.7 Å from its sites, and 45% of the way to the monoclinic phase.", "In r²SCAN, the reversed state of the route across the cation planes distorted past our own limits for counting it as that phase, or changed its variant. It ended 0.34 Å rms from the pure polar phase, with 7 atoms over 0.7 Å from its sites, and 43% of the way to the monoclinic phase.", "In PBEsol, the reversed state of the route across the cation planes distorted past our own limits for counting it as that phase, or changed its variant. It ended 0.36 Å rms from the pure polar phase, with 8 atoms over 0.7 Å from its sites, and 44% of the way to the monoclinic phase."]}, "run_times": ["tighter r²SCAN+rVV10 relaxations of the phases in our DFT code, 7 runs (95 atoms): 71 to 168 s each on 8 vCPUs (AMD EPYC, Intel Xeon).", "one route's r²SCAN+rVV10 relaxations and elastic bands in our DFT code, with starts and steps from PET-MAD, 4 runs (95 atoms): 765 to 1,636 s each on 8 vCPUs (AMD EPYC, Intel Xeon).", "a search for paths with PET-MAD, and its r²SCAN+rVV10 saddles in our DFT code, 2 runs (95 atoms): 792 to 1,293 s each on 16 vCPUs (Intel Xeon).", "r²SCAN+rVV10 single points in our DFT code, with a search for lower electronic states and Bader charges (95 atoms): 5,404 s on 8 vCPUs (Intel Xeon).", "the phases, bands and saddle relaxed again in r²SCAN, in our DFT code, with steps from PET-MAD (95 atoms): 1,249 s on 8 vCPUs (Intel Xeon).", "tighter r²SCAN relaxations of the phases in our DFT code (95 atoms): 351 s on 8 vCPUs (AMD EPYC).", "r²SCAN single points in our DFT code, with a search for lower electronic states (95 atoms): 1,955 s on 8 vCPUs (Intel Xeon).", "the phases, bands and saddle relaxed again in PBEsol, in our DFT code, with steps from PET-MAD (95 atoms): 2,234 s on 8 vCPUs (Intel Xeon).", "tighter PBEsol relaxations of the phases in our DFT code (95 atoms): 279 s on 8 vCPUs (Intel Xeon).", "PBEsol single points in our DFT code, with a search for lower electronic states (95 atoms): 255 s on 8 vCPUs (Intel Xeon).", "the phases, bands and saddle relaxed again in LDA, in our DFT code, with steps from PET-MAD (95 atoms): 3,332 s on 8 vCPUs (Intel Xeon).", "tighter LDA relaxations of the phases in our DFT code (95 atoms): 274 s on 8 vCPUs (AMD EPYC).", "LDA single points in our DFT code, with a search for lower electronic states (95 atoms): 195 s on 8 vCPUs (Intel Xeon).", "HSE06 single points in our DFT code, with a search for lower electronic states (95 atoms): 6,137 s on 16 vCPUs (Intel Xeon).", "r²SCAN+rVV10 single points in our DFT code, with a search for lower electronic states and Berry phases (95 atoms): 2,184 s on 8 vCPUs (Intel Xeon).", "r²SCAN single points in our DFT code, with a search for lower electronic states and Berry phases (95 atoms): 1,653 s on 8 vCPUs (Intel Xeon).", "PBEsol single points in our DFT code, with a search for lower electronic states and Berry phases (95 atoms): 621 s on 8 vCPUs (Intel Xeon).", "LDA single points in our DFT code, with a search for lower electronic states and Berry phases (95 atoms): 817 s on 8 vCPUs (Intel Xeon).", "r²SCAN+rVV10 single points in our DFT code, with a search for lower electronic states (95 atoms): 400 s on 8 vCPUs (Intel Xeon).", "HSE06 single points in our DFT code, with a search for lower electronic states (95 atoms): 88 s on one H100."]}